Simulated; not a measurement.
{"series": "a proton's hop in amorphous HfO₂, towards the channel's middle, in a stack of amorphous HfO₂ on amorphous In₂O₃, by its depth at interface 1, amorphous In₂O₃ under amorphous HfO₂", "what_changes": "its depth, and with it the local bonds and strain, which differ from site to site", "about": "These values are gathered from the members' own records, and the series may have further members that aren't given here. A pair of members is compared in the methods that have both. The methods disagree on it if two put it in opposite orders, each by more than any stated margin, and it's otherwise too close to tell if one is within that margin. Signs are counted likewise. A percentage is null where the mean size is within the margin. Agreement between methods doesn't show that they're right.", "quantities": [{"quantity": "the barrier from the start, in eV", "methods_and_checks": ["Plane-wave PAW DFT, with waves that fade out about a cutoff of 510 eV and end at 561, the one k-point (¼, ¼, ¼) and 0.01 eV of Gaussian smearing. A learned potential proposed each route, and r²SCAN and HSE06 each relaxed its ends and its elastic band, unless a member's note says otherwise. The other hybrids are single points on HSE06's path, and the other functionals on r²SCAN's. Each member has its own lowest route, so the partner atoms can differ, as well as what the series changes. A route has a start and an end. Each is this route's own local minimum, with the reactants or the products side by side, and their lowest form can lie well under it. Against 10 measured activation energies of H₂'s reaction with dangling bonds and of the H's loss, with zero-point terms, HSE06 was 0.35 eV off on average (16% of their size). That missed our marks, but beat predicting no change between like cases. The others' mean misses were: HISS 0.36 eV (17%), r²SCAN 0.39 eV (18%). At the Si and Ge of a channel, its barriers counted from H₂ in the gas were on average 0.33 eV too low (21%), and its energies to free an H atom 0.48 eV too high (18%). Some of the measured barriers count from H₂ dissolved in the oxide, which could move that first error by 0.1 eV (6%) either way. Those are all in Si, SiGe, SiC or SiO₂, and no other material's, passivant's or step's energy was checked."], "members": [{"member": "at a depth of 0.0 Å (O113, which was bonded to three Hf and one In)", "note": "In HSE06 and r²SCAN the top is that of the reactants' approach, and O113–H251 breaks between later images, so no rates are given. In r²SCAN an atom over 5 Å away moves by over 0.4 Å between the ends, so the energies may include a change in the stack itself. The two paths differ in whether In13–O90, In38–O126 and In13–O174 change, so some of the functionals' spread may come from that.", "HSE06": 0.15, "HISS": 0.13, "r²SCAN": 0.2}, {"member": "at a depth of 1.0 Å (O68, which was bonded to three Hf and one In)", "note": "In HSE06 and r²SCAN the start lies under 0.03 eV below the top, and so is hardly a minimum.", "HSE06": 0.01, "HISS": 0.03, "r²SCAN": 0.01}, {"member": "at a depth of 2.0 Å (O224, which was bonded to three Hf and one In)", "note": "In HSE06 the program warned that an end may lie above its minimum, which would make the barrier from it too low. The two paths differ in whether Hf139–O250 and In38–O126 change, so some of the functionals' spread may come from that.", "HSE06": 0.31, "HISS": 0.38, "r²SCAN": 0.35}, {"member": "at a depth of 3.2 Å (O235, which was bonded to three Hf)", "HSE06": 0.47, "HISS": 0.53, "r²SCAN": 0.45}, {"member": "at a depth of 5.4 Å (O219, which was bonded to two Hf)", "HSE06": 0.45, "HISS": 0.51, "r²SCAN": 0.43}], "agreement": {"margin": 0.05, "all methods": {"on_each_member's_sign": {"agree": 4, "disagree": 0, "too_close_to_tell": 1}, "on_each_pair's_order": {"agree": 9, "disagree": 0, "too_close_to_tell": 1}}, "HISS against HSE06": {"on_each_member's_sign": {"agree": 4, "disagree": 0, "too_close_to_tell": 1}, "on_each_pair's_order": {"agree": 9, "disagree": 0, "too_close_to_tell": 1}, "mean_difference": 0.038, "mean_absolute_difference_as_percent_of_the_mean_size": 16.5, "mean_absolute_difference_in_changes_between_members_as_percent_of_their_mean_size": 18.0}, "r²SCAN against HSE06": {"on_each_member's_sign": {"agree": 4, "disagree": 0, "too_close_to_tell": 1}, "on_each_pair's_order": {"agree": 9, "disagree": 0, "too_close_to_tell": 1}, "mean_difference": 0.01, "mean_absolute_difference_as_percent_of_the_mean_size": 9.4, "mean_absolute_difference_in_changes_between_members_as_percent_of_their_mean_size": 16.4}}}, {"quantity": "the reverse barrier, in eV", "methods_and_checks": ["Plane-wave PAW DFT, with waves that fade out about a cutoff of 510 eV and end at 561, the one k-point (¼, ¼, ¼) and 0.01 eV of Gaussian smearing. A learned potential proposed each route, and r²SCAN and HSE06 each relaxed its ends and its elastic band, unless a member's note says otherwise. The other hybrids are single points on HSE06's path, and the other functionals on r²SCAN's. Each member has its own lowest route, so the partner atoms can differ, as well as what the series changes. A route has a start and an end. Each is this route's own local minimum, with the reactants or the products side by side, and their lowest form can lie well under it. Against 10 measured activation energies of H₂'s reaction with dangling bonds and of the H's loss, with zero-point terms, HSE06 was 0.35 eV off on average (16% of their size). That missed our marks, but beat predicting no change between like cases. The others' mean misses were: HISS 0.36 eV (17%), r²SCAN 0.39 eV (18%). At the Si and Ge of a channel, its barriers counted from H₂ in the gas were on average 0.33 eV too low (21%), and its energies to free an H atom 0.48 eV too high (18%). Some of the measured barriers count from H₂ dissolved in the oxide, which could move that first error by 0.1 eV (6%) either way. Those are all in Si, SiGe, SiC or SiO₂, and no other material's, passivant's or step's energy was checked."], "members": [{"member": "at a depth of 0.0 Å (O113, which was bonded to three Hf and one In)", "note": "In HSE06 and r²SCAN the top is that of the reactants' approach, and O113–H251 breaks between later images, so no rates are given. In r²SCAN an atom over 5 Å away moves by over 0.4 Å between the ends, so the energies may include a change in the stack itself. The two paths differ in whether In13–O90, In38–O126 and In13–O174 change, so some of the functionals' spread may come from that.", "HSE06": 0.81, "HISS": 0.88, "r²SCAN": 0.76}, {"member": "at a depth of 1.0 Å (O68, which was bonded to three Hf and one In)", "note": "In HSE06 and r²SCAN the start lies under 0.03 eV below the top, and so is hardly a minimum.", "HSE06": 0.59, "HISS": 0.69, "r²SCAN": 0.56}, {"member": "at a depth of 2.0 Å (O224, which was bonded to three Hf and one In)", "note": "In HSE06 the program warned that an end may lie above its minimum, which would make the barrier from it too low. The two paths differ in whether Hf139–O250 and In38–O126 change, so some of the functionals' spread may come from that.", "HSE06": 1.46, "HISS": 1.56, "r²SCAN": 1.52}, {"member": "at a depth of 3.2 Å (O235, which was bonded to three Hf)", "HSE06": 0.87, "HISS": 0.94, "r²SCAN": 0.88}, {"member": "at a depth of 5.4 Å (O219, which was bonded to two Hf)", "HSE06": 0.8, "HISS": 0.89, "r²SCAN": 0.78}], "agreement": {"margin": 0.05, "all methods": {"on_each_member's_sign": {"agree": 5, "disagree": 0}, "on_each_pair's_order": {"agree": 8, "disagree": 0, "too_close_to_tell": 2}}, "HISS against HSE06": {"on_each_member's_sign": {"agree": 5, "disagree": 0}, "on_each_pair's_order": {"agree": 8, "disagree": 0, "too_close_to_tell": 2}, "mean_difference": 0.086, "mean_absolute_difference_as_percent_of_the_mean_size": 9.5, "mean_absolute_difference_in_changes_between_members_as_percent_of_their_mean_size": 5.0}, "r²SCAN against HSE06": {"on_each_member's_sign": {"agree": 5, "disagree": 0}, "on_each_pair's_order": {"agree": 9, "disagree": 0, "too_close_to_tell": 1}, "mean_difference": -0.006, "mean_absolute_difference_as_percent_of_the_mean_size": 3.8, "mean_absolute_difference_in_changes_between_members_as_percent_of_their_mean_size": 14.4}}}, {"quantity": "the reaction energy, in eV", "methods_and_checks": ["Plane-wave PAW DFT, with waves that fade out about a cutoff of 510 eV and end at 561, the one k-point (¼, ¼, ¼) and 0.01 eV of Gaussian smearing. A learned potential proposed each route, and r²SCAN and HSE06 each relaxed its ends and its elastic band, unless a member's note says otherwise. The other hybrids are single points on HSE06's path, and the other functionals on r²SCAN's. Each member has its own lowest route, so the partner atoms can differ, as well as what the series changes. A route has a start and an end. Each is this route's own local minimum, with the reactants or the products side by side, and their lowest form can lie well under it. Against 10 measured activation energies of H₂'s reaction with dangling bonds and of the H's loss, with zero-point terms, HSE06 was 0.35 eV off on average (16% of their size). That missed our marks, but beat predicting no change between like cases. The others' mean misses were: HISS 0.36 eV (17%), r²SCAN 0.39 eV (18%). At the Si and Ge of a channel, its barriers counted from H₂ in the gas were on average 0.33 eV too low (21%), and its energies to free an H atom 0.48 eV too high (18%). Some of the measured barriers count from H₂ dissolved in the oxide, which could move that first error by 0.1 eV (6%) either way. Those are all in Si, SiGe, SiC or SiO₂, and no other material's, passivant's or step's energy was checked."], "members": [{"member": "at a depth of 0.0 Å (O113, which was bonded to three Hf and one In)", "note": "In HSE06 and r²SCAN the top is that of the reactants' approach, and O113–H251 breaks between later images, so no rates are given. In r²SCAN an atom over 5 Å away moves by over 0.4 Å between the ends, so the energies may include a change in the stack itself. The two paths differ in whether In13–O90, In38–O126 and In13–O174 change, so some of the functionals' spread may come from that.", "HSE06": -0.66, "HISS": -0.75, "r²SCAN": -0.56}, {"member": "at a depth of 1.0 Å (O68, which was bonded to three Hf and one In)", "note": "In HSE06 and r²SCAN the start lies under 0.03 eV below the top, and so is hardly a minimum.", "HSE06": -0.58, "HISS": -0.66, "r²SCAN": -0.55}, {"member": "at a depth of 2.0 Å (O224, which was bonded to three Hf and one In)", "note": "In HSE06 the program warned that an end may lie above its minimum, which would make the barrier from it too low. The two paths differ in whether Hf139–O250 and In38–O126 change, so some of the functionals' spread may come from that.", "HSE06": -1.15, "HISS": -1.18, "r²SCAN": -1.17}, {"member": "at a depth of 3.2 Å (O235, which was bonded to three Hf)", "HSE06": -0.41, "HISS": -0.41, "r²SCAN": -0.43}, {"member": "at a depth of 5.4 Å (O219, which was bonded to two Hf)", "HSE06": -0.36, "HISS": -0.38, "r²SCAN": -0.35}], "agreement": {"margin": 0.05, "all methods": {"on_each_member's_sign": {"agree": 5, "disagree": 0}, "on_each_pair's_order": {"agree": 8, "disagree": 0, "too_close_to_tell": 2}}, "HISS against HSE06": {"on_each_member's_sign": {"agree": 5, "disagree": 0}, "on_each_pair's_order": {"agree": 9, "disagree": 0, "too_close_to_tell": 1}, "mean_difference": -0.044, "mean_absolute_difference_as_percent_of_the_mean_size": 7.0, "mean_absolute_difference_in_changes_between_members_as_percent_of_their_mean_size": 13.1}, "r²SCAN against HSE06": {"on_each_member's_sign": {"agree": 5, "disagree": 0}, "on_each_pair's_order": {"agree": 8, "disagree": 0, "too_close_to_tell": 2}, "mean_difference": 0.02, "mean_absolute_difference_as_percent_of_the_mean_size": 5.7, "mean_absolute_difference_in_changes_between_members_as_percent_of_their_mean_size": 15.8}}}]}